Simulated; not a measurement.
{"formula": "LuCr4Am3O12", "space_group": "Pm", "property": "relaxed structure and formation energy", "method": {"name": "r²SCAN+U (U = 1 eV on Cr)", "program": "dft", "known_error": "On oxides and halides with a U in our tests, it missed measured formation enthalpies by 0.03 eV per atom and volumes by 1% on average."}, "notes": ["DFT took every step of the relaxation. No distortion of lower symmetry was looked for, except any that an order of spins or orbitals brings, so the crystal may be unstable against one.", "The values with spin–orbit coupling rest on a further run, with no atom moved and the spins started along c. All the others leave it out. With Pa to Cm we haven't tested the coupling's effect on the formation energy against measurement, and it can differ much between functionals and between programs.", "The hull is built from a list of measured and predicted phases of these elements, in the same method. Most of those were relaxed by a learned potential and then loosely by DFT, which in a few left the potential's cell as it was.", "The energies of the metals with a U, and of O₂, F₂ and Cl₂, each have a shift that is fitted to measured formation enthalpies.", "The density takes Am's mass number as 243.", "A label such as Cr1 counts that element's sites, in the structure's order.", "Our list of phases has no other structure of this formula, so none was compared.", "Nearly all the compounds of Am from which the hull is built are copies of like elements' compounds, so a missing competing phase is likelier than usual.", "A partly filled 5f shell has several states in r²SCAN, and a calculation can end in one that is up to 0.1 eV per atom above the lowest, with another gap and another ranking of the magnetic orders. In our tests against measurement, r²SCAN bound trivalent americium too weakly, by about 0.8 eV for each Am atom, and tetravalent by 0.4. So it can make americium divalent where it really isn't.", "The moments on americium are the spins alone, without the orbital moment. In trivalent americium, the usual kind, the orbital moment cancels the spin, so americium may really have no moment.", "Americium has no stable isotope, so this crystal is radioactive.", "Its gap is called direct or indirect in the zone of the magnetic cell, which is twice as large as the crystal's primitive cell and folds its bands. r²SCAN puts the filled 5f levels of americium too high and the empty ones too low, so the real gap may be much wider than r²SCAN's, as it was by 1.5 to 2 eV in our tests of three dioxides.", "With spin–orbit coupling a gap in r²SCAN+U is usually too narrow, so it needn't be nearer the real one than the gap without.", "r²SCAN+U can choose the wrong magnetic order, or give one to a crystal that really has none."], "caution": "Some of these results are doubtful; see the notes after them.", "structure": {"cell": {"a": 5.338, "b": 7.666, "c": 5.51, "beta": 90}, "sites": [["Lu", "1a", 0.0108, 0, 0.004], ["Cr", "2c", 0.022, 0.2474, 0.5656], ["Cr", "2c", 0.5197, 0.246, 0.0681], ["Am", "1a", 0.5294, 0, 0.5172], ["Am", "1b", 0.0289, 0.5, 0.1104], ["Am", "1b", 0.5141, 0.5, 0.6136], ["O", "1a", 0.1031, 0, 0.6085], ["O", "1a", 0.4129, 0, 0.0868], ["O", "1b", 0.6008, 0.5, 0.0513], ["O", "1b", 0.9415, 0.5, 0.5415], ["O", "2c", 0.2166, 0.2887, 0.8692], ["O", "2c", 0.3311, 0.2868, 0.374], ["O", "2c", 0.7218, 0.2064, 0.7704], ["O", "2c", 0.8338, 0.1961, 0.257]], "relaxed_in": "r²SCAN+U (U = 1 eV on Cr)", "before_relaxation": {"source": "a guess, made by putting other elements into another crystal's structure, with its cell estimated from like compounds, by learned potentials and a fit to DFT's volumes", "space_group": "Pm", "cell": {"a": 5.327, "b": 7.627, "c": 5.539, "beta": 90.03}, "sites": [["Lu", "1a", 0, 0, 0], ["Cr", "2c", 0.022, 0.2472, 0.5656], ["Cr", "2c", 0.5195, 0.2467, 0.0661], ["Am", "1a", 0.5346, 0, 0.5054], ["Am", "1b", 0.0366, 0.5, 0.1239], ["Am", "1b", 0.5047, 0.5, 0.6275], ["O", "1a", 0.1219, 0, 0.6153], ["O", "1a", 0.3963, 0, 0.099], ["O", "1b", 0.6208, 0.5, 0.0372], ["O", "1b", 0.9205, 0.5, 0.5316], ["O", "2c", 0.2207, 0.3024, 0.8637], ["O", "2c", 0.3256, 0.2998, 0.3674], ["O", "2c", 0.7246, 0.1928, 0.7723], ["O", "2c", 0.8289, 0.1884, 0.2595]]}}, "values": {"formation_energy_eV_per_atom": -2.958, "energy_above_hull_meV_per_atom": 13, "band_gap_eV": 0.48, "gap_is_direct": false, "least_direct_gap_eV": 0.58, "density_g_per_cm3": 9.6, "volume_Å3_per_atom": 11.28, "magnetic_order": "antiferromagnetic", "kind_of_order_is_decided_in_this_method": false, "net_moment_μB_per_formula_unit": 0.0, "formation_energy_with_spin_orbit_eV_per_atom": -2.981, "band_gap_with_spin_orbit_eV": 0.35, "dimensions_of_bonding": 3, "is_polar": true, "nearest_neighbours_Å": {"Cr–O": 1.96, "Lu–O": 2.19, "Am–O": 2.31}, "neighbours": {"Lu": "8 O (4 at 2.19 to 2.26 and 4 at 2.56 to 2.58 Å) [1 more O at 3.22 Å]", "Cr1 and Cr2": "6 O at 1.96 to 2.01 Å [CrO₆ octahedron, angles 86 to 93°]", "Am1 and Am3": "8 O at 2.32 to 2.67 Å [more O from 3.08 Å]", "Am2": "8 O at 2.31 to 2.72 Å [1 more O at 3.07 Å]", "O1 and O2": "2 Cr at 1.96 to 1.97 Å (146 to 151° apart), 1 Lu at 2.19 to 2.23 Å and 1 Am at 2.33 to 2.45 Å", "O3 and O4": "2 Cr at 1.99 to 2.00 Å (154° apart) and 2 Am at 2.31 to 2.46 Å", "O5 and O7": "2 Cr at 1.98 to 1.99 Å (150 to 152° apart), 2 Am (1 at 2.32 to 2.35 and 1 at 2.65 to 2.67 Å) and 1 Lu at 2.56 to 2.58 Å", "O6": "2 Cr at 1.98 and 1.99 Å (148° apart) and 3 Am (1 at 2.32, 1 at 2.56 and 1 at 2.72 Å)", "O8": "2 Cr at 2.01 Å (145° apart), 1 Lu at 2.26 Å and 2 Am at 2.64 and 2.68 Å"}, "shortest_distances_of_other_pairs_Å": {"Lu–Cr": 3.07, "Cr–Am": 3.11, "Lu–Am": 3.71, "Am–Am": 3.77, "Cr–Cr": 3.77}, "lowest_mixture_of_other_formulas": [{"formula": "CrAmO3", "space_group": "Pnma", "share_of_atoms": 0.75, "formation_energy_eV_per_atom": -2.897, "structure_is_by_analogy": true}, {"formula": "LuCrO3", "space_group": "Pnma", "share_of_atoms": 0.25, "formation_energy_eV_per_atom": -3.195, "structure_is_from": "the Materials Project"}], "energy_above_that_mixture_meV_per_atom": 13}, "notes_on_the_results": {"notes": ["Through its 8 O, Lu shares faces with 2 Cr, edges with 4 Cr and 4 Am, and corners with 2 Cr and 6 Am. Through its 6 O, Cr1 shares faces with 1 Lu and 1 Am, edges with 4 Am, and corners with 1 Lu, 6 Cr (Cr–O–Cr 145 to 154°) and 1 Am. Through its 6 O, Cr2 shares faces with 2 Am, edges with 2 Lu and 2 Am, and corners with 6 Cr (Cr–O–Cr 145 to 154°) and 2 Am. Through its 8 O, Am1 shares faces with 2 Cr, edges with 2 Lu, 4 Cr and 2 Am, and corners with 2 Lu, 2 Cr and 4 Am. Through its 8 O, Am2 shares faces with 2 Cr, edges with 2 Lu, 4 Cr and 2 Am, and corners with 2 Cr and 6 Am. Through its 8 O, Am3 shares faces with 2 Cr, edges with 4 Cr and 4 Am, and corners with 4 Lu, 2 Cr and 2 Am.", "The formation energy is relative to hcp Lu (ferromagnetic in r²SCAN, unlike the real metal; the moments lower that metal by about 25 meV per Lu atom), Cr's fitted energy, distorted double hcp Am (antiferromagnetic in r²SCAN, unlike the real metal) and O₂'s fitted energy.", "The relaxed crystal is itself among the listed phases, one built by analogy with a form of LaSm₃Cr₄O₁₂.", "The magnetic order is undecided, since the lowest states are too close to rank with confidence.", "Occupations of the d shells' natural orbitals, out of 1 for each spin, with U = 1 eV on Cr: Cr1, majority 0.98 × 3, 0.30 × 2 and minority 0.24 × 2, 0.11 × 2, 0.09; Cr2, majority 0.98 × 3, 0.30 × 2 and minority 0.24 × 2, 0.11, 0.10, 0.09.", "The electrons with a U may settle in several states, and this is the lowest that a search found in this cell.", "Spin–orbit coupling changes the gap by at most a third, and on average narrows the direct gaps by under a third of the least one, so the bands are taken not to be inverted by it. Its band edges weren't searched for again with spin–orbit coupling, so its gap with that may be too wide."]}, "run_times": {"relaxation_and_ground_state": ["r²SCAN+U single point, 4 runs (spin-polarised): from 3.0 min (40 atoms, 12 k-points, light settings) to 5.8 min (20 atoms, 36 k-points) on 4 vCPUs (Intel Xeon), summing to 18 min.", "r²SCAN+U single point, 61 runs (spin-polarised): from 37 s (40 atoms, 48 k-points, light settings) to 7.3 min (40 atoms, 96 k-points) on 16 vCPUs, summing to 1.8 h.", "r²SCAN+U search for the lowest filling of the orbitals, 2 runs (spin-polarised, light settings): 3.0 min (40 atoms, 6 k-points) and 3.8 min (20 atoms, 12 k-points) on 4 vCPUs (Intel Xeon).", "r²SCAN+U relaxation, 4 runs (spin-polarised): from 8.6 min (20 atoms, 90 k-points, 8 steps) to 22 min (40 atoms, 54 k-points, 7 steps) on 16 vCPUs (Intel Xeon), summing to 52 min.", "r²SCAN+U single point with band energies, 3 runs (40 atoms, spin-polarised): from 4.4 min (30 k-points, bands at 13 k-points) to 19 min (96 k-points, bands at 106 k-points) on 16 vCPUs, summing to 28 min.", "r²SCAN+U+SOC single point with band energies (40 atoms, 30 k-points, bands at 13 k-points): 26 min on 16 vCPUs (Intel Xeon).", "Together these used 58 vCPU-hours."]}}